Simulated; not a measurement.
{"formula": "TlPuF4", "space_group": "P4/mmm", "property": "magnetic ground state among collinear orders", "method": {"name": "r²SCAN+U (U = 1 eV on Pu)", "program": "dft", "known_error": "Our tests don't give its error for the magnetic order of a compound of Np or Pu, and it can choose the wrong order, or give one to a crystal that really has none."}, "notes": ["The moments are spins alone, and a site's is that within a sphere whose radius is about 0.4 of its atom's shortest bond.", "The values with spin–orbit coupling rest on a further run, with no atom moved and the spins started along c. All the others leave it out. A small change in an actinide's spin doesn't show that the coupling matters little.", "The moments on plutonium are the spins alone, without the orbital moment, which opposes the spin and is usually as large or larger. The real moments on plutonium, and their order, may be quite different, or they may vanish. With five 5f electrons plutonium's real moment is about 1 μB at most, and with six it is zero, so a larger spin here doesn't mean a larger real moment.", "With spin–orbit coupling a gap in r²SCAN+U is usually too narrow, so it needn't be nearer the real one than the gap without."], "caution": "Some of these results are doubtful; see the notes after them.", "values": {"magnetic_order": "antiferromagnetic", "kind_of_order_is_decided_in_this_method": true, "net_moment_μB_per_formula_unit": 0.0, "site_moments_μB": {"Pu": [4.47, -4.47]}, "with_spin_orbit": {"sizes_of_spin_moments_μB": {"Pu": 4.32}}, "without_it_on_the_same_k_points": {"sizes_of_spin_moments_μB": {"Pu": 4.47}}, "list_of_orders": [{"order": "the ground state's order (spins opposed in all of the Pu–Pu pairs at 4.01 Å, all at 4.04 Å and none at 6.60 Å)", "energy_meV_per_magnetic_atom": -1.9}, {"order": "spins opposed in all of the Pu–Pu pairs at 4.01 Å, all at 4.04 Å and all at 6.60 Å", "energy_meV_per_magnetic_atom": -1.8}, {"order": "spins opposed in none of the Pu–Pu pairs at 4.01 Å, all at 4.04 Å and none at 6.60 Å", "energy_meV_per_magnetic_atom": -1.3}, {"order": "spins opposed in none of the Pu–Pu pairs at 4.01 Å, all at 4.04 Å and all at 6.60 Å", "energy_meV_per_magnetic_atom": -1.2}, {"order": "parallel spins", "energy_meV_per_magnetic_atom": 0}]}, "structure": {"cell": {"a": 4.024, "c": 6.603}, "sites": [["Tl", "1a", 0, 0, 0], ["Pu", "1d", 0.5, 0.5, 0.5], ["F", "4i", 0, 0.5, 0.301]], "relaxed_in": "r²SCAN+U (U = 1 eV on Pu)", "starting_structure": "a calculated one, made by putting other elements into a structure from the Materials Project or the Crystallography Open Database and relaxing it with the learned potential PET-OMat"}, "ground_state": {"method": "r²SCAN+U", "program": "dft", "energy_above_hull_meV_per_atom": 32}, "notes_on_the_results": {"notes": ["By their coarse meshes of k-points, the list's energies can be several meV off.", "Spins are opposed in all of the Pu–Pu pairs at 4.02 Å and in none at 5.69 Å. The spins form alternating (110) layers, 2.8 Å apart.", "This is the lowest state found from eight collinear starts. The list's distances and energies, per Pu, are from rougher runs with fewer k-points, on the structure relaxed from parallel spins. With the two compared states relaxed and with the full k-points, this state lies 1.9 meV per Pu below parallel spins. The list leaves out further states, from −0.6 up.", "An order of the f orbitals strains the crystal by up to 1.3% and shifts atoms by up to 0.05 Å, which is averaged out in the structure that is given. Before that averaging, Pu has 8 F (2 at 2.37, 4 at 2.41 and 2 at 2.43 Å).", "The electrons with a U may settle in several states, and this is the lowest that a search found in this cell. The orbitals with a U have less symmetry than the starting structure, and the atoms were free to follow. An order of f orbitals can distort a crystal far more here than it really does. A run that starts from free atoms' orbitals, with high parallel spins, ends instead in another insulating state. That lies 12 meV per atom above the lowest state that a search of the orbitals finds, with both on a starting guess that a learned potential had relaxed and DFT hadn't."]}}